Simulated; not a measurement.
{"material": "amorphous La₈₄Al₁₆ oxide", "family": "amorphous high-κ oxides", "design": {"base": "La", "second": "Al", "second_percent": 16, "third": null, "third_percent": 0, "fourth": null, "fourth_percent": 0, "nitrogen": 0}, "nominal_atomic_percent": {"Al": 6.4, "La": 33.6, "O": 60.0}, "method": "One cell of this glass, which learned potentials quenched from the melt and DFT then relaxed. One cell's values scatter about the glass's. Springs kept the hot anions from pairing. So fast a quench leaves more disorder than a real glass has, and the composition may really crystallise or unmix. VASP then calculated the cells in r²SCAN+rVV10 at one k-point, without spin. A cell counts as relaxed if no force is over 0.15 eV/Å. A learned potential proposes how the ions follow a strain or a field, and directions in which it slides are pinned. That can leave one cell's modulus a fifth too high. The moduli are Voigt's averages, an upper bound. Neighbours are counted within 1.32 times the cation's usual distance to its three nearest anions, and their means are over the cations. The mean bond length averages each kind of bond's median. The formation energy is from the elements' crystals and molecules, whose runs had their own cutoff and k-meshes, with no correction. The electrons' responses are plain r²SCAN's. The spectrum is of independent electrons on a finer mesh, with the empty bands raised by HSE06's shift. Tauc's line is fitted where α is 30,000 to 200,000 per cm, and no gap is given where it ends well below the cells' lowest transitions. The index is at 633 nm, from ε∞ in a finite field, with that spectrum's dispersion.", "check_against_measurements": {"summary": "Against measurements on dense films and bulk glasses of oxides and oxynitrides, this method's mean error, and its root-mean-square error in a change, were: density 1% low and 5% (45 cases); Young's modulus 18% low and 21% (29 cases); index 1% high and 3% (34 cases); dielectric constant κ 3% low and 37% (76 cases); Tauc gap 13% low and 23% (31 cases, and 1 with no value). Over amorphous materials of all sorts, they were 1% high and 2% for 50 bond lengths, and 1% high and 13% for 53 coordination numbers. No formation energy or thermal conductivity was compared.", "properties": {"density": {"bar": "met", "least_change_taken_as_resolved": "12%"}, "Young's modulus": {"bar": "missed, with an error in a change of 21% (23% among films), against a bar of 11% and 64% for predicting no change", "least_change_taken_as_resolved": "26%"}, "refractive index": {"bar": "missed, with an error in a change of 4.1% among films, against a bar of 3.5% and 19% for predicting no change", "least_change_taken_as_resolved": "7%"}, "dielectric constant κ": {"bar": "missed, with an error in a change of 37% (45% among films), against a bar of 15% and 90% for predicting no change", "least_change_taken_as_resolved": "57%"}, "Tauc gap": {"bar": "missed, with an error in a change of 23%, against a bar of 9% and 39% for predicting no change", "least_change_taken_as_resolved": "26%"}, "mean bond length": {"bar": "missed, with an error in a change of 2.7% among films, against a bar of 2% and 22% for predicting no change", "least_change_taken_as_resolved": "4%"}, "mean coordination number": {"bar": "missed, with an error in a change of 13% (15% among films), against a bar of 10% and 69% for predicting no change", "least_change_taken_as_resolved": "17%"}}}, "known_limit": "In the comparison with measurements, five of nine films with much La or Zr had a calculated κ of 1.6 to 1.8 times the measured one, though two of LaLuO₃ had a third too little. So a rise in κ that comes from adding either may not be real.", "atoms_in_the_cell": {"Al": 6, "La": 34, "O": 60}, "density_g_per_cm3": 5.775, "youngs_modulus_gpa": 67.816, "mean_coordination": 6.025, "mean_bond_length_angstrom": 2.391, "formation_energy_ev_per_atom": -3.579, "static_dielectric_constant": 23.186, "refractive_index": 2.019, "tauc_gap_ev": 4.858, "bulk_modulus_gpa": 67.076, "shear_modulus_gpa": 25.466, "electronic_dielectric_constant": 3.949, "hse06_gap_between_levels_at_gamma_ev": 4.614, "failures": [], "structure_from_the_learned_potential": {"cubic_cell_side_angstrom": 11.889, "positions_angstrom": {"Al": [[0.845, 4.034, 9.005], [5.858, 5.824, 11.178], [4.696, 1.709, 0.667], [6.486, 1.215, 3.393], [5.868, 8.622, 10.172], [2.24, 5.65, 6.819]], "La": [[1.222, 2.073, 1.814], [7.428, 11.313, 0.396], [10.717, 11.142, 10.61], [3.738, 8.222, 1.125], [0.515, 2.648, 5.279], [8.781, 5.452, 9.69], [6.885, 3.872, 1.513], [4.946, 4.675, 8.123], [5.205, 1.132, 7.059], [10.726, 10.721, 5.327], [7.98, 7.926, 0.683], [5.539, 6.996, 3.576], [6.636, 10.127, 4.483], [9.57, 1.194, 2.495], [7.949, 10.843, 8.042], [4.318, 9.452, 7.328], [3.316, 11.196, 3.38], [10.928, 2.838, 11.165], [11.387, 8.497, 8.032], [1.263, 5.671, 2.835], [10.72, 5.391, 6.5], [7.042, 2.178, 10.147], [7.536, 3.977, 5.452], [2.461, 7.229, 9.512], [11.621, 6.513, 11.774], [9.95, 1.839, 7.776], [0.019, 10.017, 1.796], [4.024, 3.29, 4.107], [9.891, 7.469, 3.838], [3.34, 11.201, 10.94], [7.576, 7.465, 6.952], [2.873, 4.292, 11.657], [1.765, 8.446, 5.183], [1.29, 11.77, 8.113]], "O": [[5.802, 6.333, 0.995], [5.985, 4.721, 3.61], [1.09, 10.257, 3.81], [2.301, 1.611, 3.946], [0.098, 3.451, 7.533], [5.313, 0.692, 4.567], [10.256, 10.882, 3.153], [11.6, 7.68, 2.085], [10.423, 10.663, 8.161], [2.193, 6.584, 0.033], [4.087, 8.816, 10.097], [0.823, 6.665, 7.005], [6.467, 9.075, 8.607], [5.262, 3.363, 6.13], [4.969, 3.325, 0.107], [2.461, 10.089, 1.14], [3.52, 9.992, 5.25], [9.629, 6.968, 8.021], [5.887, 8.096, 5.543], [11.426, 5.683, 4.325], [8.364, 11.836, 10.22], [5.416, 1.964, 2.238], [5.528, 0.575, 11.498], [1.606, 9.523, 7.374], [6.034, 10.882, 6.663], [6.79, 7.126, 10.405], [11.262, 1.215, 9.547], [1.217, 10.991, 10.226], [3.015, 7.206, 3.198], [0.335, 4.294, 0.897], [3.615, 11.59, 8.425], [4.963, 9.421, 2.752], [11.252, 8.511, 5.459], [8.563, 9.682, 5.874], [7.72, 2.45, 3.606], [0.33, 8.013, 10.107], [6.205, 9.434, 11.686], [3.534, 6.85, 7.139], [7.701, 7.98, 2.982], [11.298, 0.726, 0.729], [9.434, 9.794, 0.323], [7.002, 4.511, 10.939], [5.164, 2.607, 8.902], [9.165, 3.163, 9.572], [8.306, 2.106, 0.64], [11.438, 4.979, 9.834], [7.163, 5.249, 7.686], [1.383, 3.038, 10.358], [11.377, 2.296, 3.313], [7.535, 1.254, 7.722], [2.315, 4.878, 8.453], [4.354, 5.722, 10.295], [3.082, 1.078, 0.736], [9.728, 3.318, 5.998], [8.632, 6.111, 5.294], [11.751, 0.728, 6.332], [7.392, 11.742, 2.781], [2.758, 3.959, 2.218], [9.315, 6.194, 0.005], [2.292, 4.609, 5.388]]}}, "structure_relaxed_by_dft": {"cubic_cell_side_angstrom": 11.889, "positions_angstrom": {"Al": [[0.846, 4.029, 9.006], [5.846, 5.811, 11.184], [4.708, 1.722, 0.663], [6.486, 1.206, 3.384], [5.871, 8.62, 10.176], [2.256, 5.655, 6.835]], "La": [[1.226, 2.054, 1.811], [7.445, 11.295, 0.393], [10.715, 11.147, 10.611], [3.75, 8.238, 1.112], [0.512, 2.678, 5.259], [8.763, 5.461, 9.689], [6.892, 3.88, 1.517], [4.936, 4.668, 8.142], [5.211, 1.132, 7.057], [10.797, 10.713, 5.3], [7.964, 7.906, 0.694], [5.523, 6.988, 3.594], [6.638, 10.122, 4.477], [9.568, 1.199, 2.494], [7.951, 10.841, 8.023], [4.315, 9.456, 7.323], [3.308, 11.187, 3.388], [10.904, 2.838, 11.172], [11.401, 8.509, 8.027], [1.263, 5.664, 2.817], [10.73, 5.394, 6.504], [7.051, 2.173, 10.139], [7.528, 3.977, 5.473], [2.46, 7.229, 9.542], [11.604, 6.506, 11.764], [9.948, 1.832, 7.773], [0.029, 10.004, 1.786], [4.034, 3.273, 4.099], [9.894, 7.454, 3.836], [3.35, 11.218, 10.928], [7.583, 7.47, 6.948], [2.853, 4.274, 11.655], [1.769, 8.414, 5.168], [1.271, 11.8, 8.13]], "O": [[5.799, 6.322, 1.0], [5.998, 4.718, 3.62], [1.072, 10.248, 3.814], [2.295, 1.599, 3.951], [0.12, 3.445, 7.527], [5.309, 0.675, 4.55], [10.26, 10.888, 3.141], [11.594, 7.68, 2.078], [10.444, 10.688, 8.173], [2.178, 6.582, 0.061], [4.088, 8.813, 10.127], [0.842, 6.672, 7.012], [6.475, 9.084, 8.618], [5.245, 3.366, 6.135], [4.973, 3.349, 0.122], [2.475, 10.115, 1.163], [3.532, 9.957, 5.232], [9.632, 6.979, 8.025], [5.881, 8.101, 5.551], [11.435, 5.661, 4.322], [8.379, 11.845, 10.214], [5.42, 1.973, 2.238], [5.553, 0.584, 11.511], [1.572, 9.561, 7.335], [6.032, 10.884, 6.667], [6.773, 7.112, 10.404], [11.268, 1.232, 9.551], [1.223, 11.002, 10.237], [3.013, 7.206, 3.19], [0.333, 4.289, 0.872], [3.604, 11.604, 8.427], [4.977, 9.409, 2.746], [11.249, 8.476, 5.457], [8.576, 9.715, 5.875], [7.726, 2.425, 3.642], [0.331, 8.019, 10.114], [6.217, 9.425, 11.691], [3.549, 6.855, 7.158], [7.698, 7.957, 2.989], [11.257, 0.741, 0.729], [9.429, 9.772, 0.298], [6.986, 4.5, 10.921], [5.152, 2.596, 8.903], [9.168, 3.182, 9.552], [8.326, 2.142, 0.64], [11.451, 4.989, 9.827], [7.137, 5.267, 7.688], [1.387, 3.032, 10.352], [11.374, 2.316, 3.297], [7.524, 1.26, 7.713], [2.318, 4.88, 8.467], [4.334, 5.729, 10.315], [3.086, 1.113, 0.699], [9.714, 3.328, 6.018], [8.646, 6.107, 5.31], [11.739, 0.748, 6.317], [7.388, 11.734, 2.764], [2.738, 3.936, 2.227], [9.292, 6.171, 0.018], [2.31, 4.603, 5.407]]}}, "run_times": ["melt and quench on the learned potential PET-MAD-S 1.6 (with VASP's single points, to correct its pressure), 6 runs (100 atoms): 3,838 to 4,785 s each on 4 vCPUs (Intel Xeon).", "r²SCAN+rVV10 relaxation in VASP, 6 runs (100 atoms): 521 to 2,326 s each on 16 vCPUs (AMD EPYC, Intel Xeon).", "r²SCAN response to a field in VASP, 4 runs (100 atoms): 1,794 to 4,649 s each on 16 vCPUs (AMD EPYC, Intel Xeon).", "r²SCAN+rVV10 force constants in VASP, 4 runs (100 atoms): 1,650 to 4,526 s each on 16 vCPUs (AMD EPYC, Intel Xeon).", "r²SCAN+rVV10 elastic constants in VASP, 6 runs (100 atoms): 1,984 to 4,798 s each on 16 vCPUs (AMD EPYC, Intel Xeon).", "HSE06 levels in VASP, 4 runs (100 atoms): 392 to 621 s each on 16 vCPUs (AMD EPYC).", "r²SCAN optical spectrum in VASP, 4 runs (100 atoms): 1,079 to 1,886 s each on 16 vCPUs (AMD EPYC, Intel Xeon).", "r²SCAN response to a field in VASP (again, by damped steps, as the Born charges had missed their sum rule) (100 atoms): 3,095 s on 16 vCPUs (Intel Xeon)."]}